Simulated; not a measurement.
{"formula": "Ag3P11", "space_group": "Cm", "property": "lattice thermal conductivity", "of": {"temperature_K": 300}, "method": {"name": "the phonons' Boltzmann equation with three-phonon, four-phonon and isotope scattering, and wave-like tunnelling between branches, on forces from r²SCAN", "program": "The DFT code, phono3py 4.13 and FourPhonon 1.3, with our own scripts for the force constants", "known_error": "In our test of r²SCAN near 300 K on 44 crystals that are bonded in three dimensions, it lay typically 13% above single crystals' measured values and 50% above polycrystals', and one in ten was off by a factor of 2."}, "notes": ["The conductivity is a mean over directions, for the perfect lattice as it is at 0 K, whether or not that survives to this temperature.", "The force constants were fitted to the forces in 142 randomly displaced supercells, with Born charges found by perturbation theory with r²SCAN.", "The strongest bonds set the cubic forces' share, which says little of a loosely held atom.", "The carriers' medians are weighted by the heat that each mode carries, and that of the free path needn't be the product of the other two. These medians follow whichever modes still carry the heat, so more scattering can raise them.", "Branches are counted from the lowest at each wavevector.", "The phonons' mesh has 630 wavevectors, and a listed mode's share of the heat is that of all its equivalent wavevectors together. The modes nearest Γ also stand for the longer waves that the mesh misses, so their shares, and those of the lowest frequencies, depend on the mesh.", "Tunnelling between branches is in the conductivity, and is left out of the shares of the heat and of the medians.", "The grains' walls are taken to scatter every phonon. The values by axis within one grain have the bulk crystal's tunnelling.", "An element's sites are numbered in the order in which the structure lists them.", "Wavevectors q are in the reciprocal axes of the conventional cell."], "values": {"conductivity_W_per_m_K": 2.1, "conductivity_by_axis_W_per_m_K": {"a": 2.3, "b": 2.1, "c": 1.8}, "principal_conductivities_W_per_m_K": [1.7, 2.1, 2.3], "isotopically_pure_conductivity_W_per_m_K": 2.1, "conductivity_in_100_nm_grains_W_per_m_K": 1.1, "conductivity_by_axis_within_one_100_nm_grain_W_per_m_K": {"a": 1.4, "b": 1.1, "c": 0.92}, "frequency_below_which_heat_is_carried_in_100_nm_grains_cm-1": {"50%": 44, "90%": 186}, "percent_of_heat_by_the_lowest_three_branches_in_100_nm_grains": 59, "lattice_thermal_diffusivity_mm2_per_s": 1.2, "isochoric_heat_capacity_MJ_per_m3_K": 1.73, "heat_carriers": {"median_free_path_nm": 97, "median_speed_km_per_s": 2.6, "median_lifetime_ps": 33, "percent_of_heat_capacity_that_carries_half_the_heat": 0.18}, "frequency_below_which_heat_is_carried_cm-1": {"50%": 29, "90%": 130}, "percent_of_heat_by_frequency_cm-1": {"0 to 20": 33, "20 to 40": 36, "40 to 60": 8, "60 to 80": 5, "80 to 100": 3, "100 to 120": 3, "120 to 140": 2, "140 to 160": 1, "160 to 180": 1, "180 to 200": 3, "over 200": 4}, "percent_of_heat_by_branch": {"1": 31, "2": 32, "3": 15, "4": 2, "5": 2, "6": 1, "7 to 42": 17}, "modes_that_carry_the_most_heat": [{"branch": 2, "at": "q = (1/5, 0, 0)", "equivalent_wavevectors": 2, "frequency_cm-1": 17, "speed_km_per_s": 2.8, "lifetime_ps": 210, "percent_of_heat": 6.5}, {"branch": 1, "at": "q = (0, 1/7, 0)", "equivalent_wavevectors": 2, "frequency_cm-1": 18, "speed_km_per_s": 2.7, "lifetime_ps": 170, "percent_of_heat": 5.9}, {"branch": 1, "at": "q = (1/5, 0, −1/9)", "equivalent_wavevectors": 2, "frequency_cm-1": 18, "speed_km_per_s": 2.8, "lifetime_ps": 160, "percent_of_heat": 5.3}, {"branch": 2, "at": "q = (0, 1/7, 0)", "equivalent_wavevectors": 2, "frequency_cm-1": 19, "speed_km_per_s": 2.9, "lifetime_ps": 120, "percent_of_heat": 4.8}, {"branch": 2, "at": "q = (0, 0, 1/9)", "equivalent_wavevectors": 2, "frequency_cm-1": 20, "speed_km_per_s": 2.9, "lifetime_ps": 110, "percent_of_heat": 4.0}, {"branch": 3, "at": "q = (0, 1/7, 0)", "equivalent_wavevectors": 2, "frequency_cm-1": 31, "speed_km_per_s": 4.5, "lifetime_ps": 33, "percent_of_heat": 3.1}, {"branch": 1, "at": "q = (0, 1/7, 1/9)", "equivalent_wavevectors": 4, "frequency_cm-1": 23, "speed_km_per_s": 2.4, "lifetime_ps": 67, "percent_of_heat": 2.9}, {"branch": 2, "at": "q = (1/5, 0, −1/9)", "equivalent_wavevectors": 2, "frequency_cm-1": 19, "speed_km_per_s": 2.8, "lifetime_ps": 87, "percent_of_heat": 2.8}], "heat_capacity_weighted_anharmonic_linewidth_percent_of_frequency": 2.0, "cubic_forces_at_classical_thermal_displacements_percent_of_harmonic": 17, "four_phonon_percent_of_heat_carrying_phonons_scattering": 8, "tunnelling_percent_of_conductivity": 6}, "structure": {"cell": {"a": 13.049, "b": 7.587, "c": 6.637, "beta": 118.92}, "sites": [["Ag", "2a", 0, 0, 0], ["Ag", "2a", 0.2921, 0, 0.0269], ["Ag", "2a", 0.589, 0, 0.7982], ["P", "2a", 0.0832, 0, 0.7245], ["P", "2a", 0.4917, 0, 0.0485], ["P", "2a", 0.8104, 0, 0.0399], ["P", "4b", 0.0209, 0.2443, 0.5272], ["P", "4b", 0.0802, 0.2713, 0.2622], ["P", "4b", 0.2627, 0.3507, 0.498], ["P", "4b", 0.3333, 0.2775, 0.2676]], "relaxed_in": "r²SCAN", "starting_structure": "a measured one from the Crystallography Open Database"}, "ground_state": {"method": "r²SCAN", "program": "dft", "energy_above_hull_meV_per_atom": 0, "magnetic_order": "none"}, "notes_on_the_results": {"notes": ["The direction of the lowest principal value lies 5° from the normal to a and b.", "The conductivity would be 8% higher without four-phonon scattering, and unchanged in the relaxation-time approximation.", "Our own correction for the longest sound waves, which phono3py's mesh samples poorly, gives 21% of the conductivity.", "Tunnelling isn't calculated again for the mean values without four-phonon scattering, with one isotope of each element and in grains, but is held at 0.13 W/(m K).", "By the fitted force constants, the lowest optical mode at Γ is 52 cm⁻¹, with 90% of its kinetic energy on Ag (73% on Ag1 and 16% on Ag2); and the lowest mode of the waves that double the cell, at q = (1/2, 1/2, 0), is 42 cm⁻¹, with 88% of its kinetic energy on Ag (42% on Ag1 and 35% on Ag2) and 12% on P.", "A separate calculation of its harmonic spectrum, by frozen waves, found no imaginary mode at its own wavevectors.", "The remaining notes are on the crystal's structure and ground state.", "At its size, the gap in r²SCAN is typically 20 to 40% too narrow, by our tests, and can be under half the real one."]}, "run_times": {"this_property": ["Drawing of randomly displaced supercells: 2 s on 4 vCPUs (AMD EPYC).", "r²SCAN single point, 146 runs: from 7 s (42 atoms, 9 k-points) to 52 s (70 atoms, 12 k-points) on 16 vCPUs, summing to 38 min.", "r²SCAN DFPT permittivity and Born charges with their ground state (14 atoms, 75 k-points, further k-points of its own for the field's response): 61 s on 16 vCPUs (AMD EPYC).", "phono3py and FourPhonon, phonon Boltzmann transport with three-phonon scattering and randomly sampled four-phonon processes, after a fit of force constants to given forces (14 atoms, 630 three-phonon q-points): 8.1 min on 16 vCPUs (AMD EPYC).", "Together these used 13 vCPU-hours."]}}